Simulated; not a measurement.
{"formula": "Pd2Al", "space_group": "Pnma", "property": "relaxed structure and formation energy", "method": {"name": "r²SCAN", "program": "dft", "known_error": "On alloys and other crystals with few anions or none in our tests, it missed measured formation enthalpies by 0.05 eV per atom and volumes by 1.5% on average."}, "notes": ["A learned potential took the relaxation's first steps, and DFT finished it. No distortion of lower symmetry was looked for, except any that an order of spins or orbitals brings, so the crystal may be unstable against one.", "The hull is built from a list of measured and predicted phases of these elements, in the same method. Most of those were relaxed by a learned potential and then loosely by DFT, which in a few left the potential's cell as it was.", "In our tests the cohesive energies of 22 transition metals missed by 0.4 eV per atom on average, and a compound carries its elements' errors in proportion.", "The states at the Fermi level are averaged over about 0.1 eV.", "A label such as Pd1 counts that element's sites, in the structure's order.", "The formation energy is relative to fcc Pd (ferromagnetic in r²SCAN, unlike the real metal; the moments lower it by about 10 meV per atom) and fcc Al."], "values": {"formation_energy_eV_per_atom": -0.828, "energy_above_hull_meV_per_atom": 0, "cohesive_energy_eV_per_atom": 4.76, "band_gap_eV": 0.0, "states_at_fermi_level_per_eV_per_atom": 0.37, "unenhanced_sommerfeld_coefficient_mJ_per_K2_per_mol_of_atoms": 0.88, "density_g_per_cm3": 9.26, "volume_Å3_per_atom": 14.34, "magnetic_order": "none", "dimensions_of_bonding": 3, "is_polar": false, "nearest_neighbours_Å": {"Pd–Al": 2.55}, "neighbours": {"Pd1": "5 Al (2 at 2.55, 1 at 2.60 and 2 at 2.87 Å) and 8 Pd at 2.78 to 2.98 Å", "Pd2": "5 Al (2 at 2.55, 2 at 2.57 and 1 at 2.89 Å) and 8 Pd at 2.82 to 2.98 Å", "Al": "10 Pd at 2.55 to 2.89 Å"}, "shortest_distances_of_other_pairs_Å": {"Al–Al": 3.36}, "lowest_mixture_of_other_formulas": [{"formula": "Pd7Al3", "space_group": "C2/m", "share_of_atoms": 0.556, "formation_energy_eV_per_atom": -0.759, "structure_is_by_analogy": true}, {"formula": "Pd5Al3", "space_group": "Pbam", "share_of_atoms": 0.444, "formation_energy_eV_per_atom": -0.853, "structure_is_from": "the Materials Project"}], "energy_above_that_mixture_meV_per_atom": -28}, "measured": ["The measured melting point is about 1691 K, from an assessed phase diagram (assessed by the Alloy Phase Diagram Program).", "Measured: density 9.339 g/cm³ (X-ray)."], "structure": {"cell": {"a": 5.422, "b": 4.067, "c": 7.801}, "sites": [["Pd", "4c", 0.0425, 0.25, 0.2114], ["Pd", "4c", 0.1647, 0.25, 0.5667], ["Al", "4c", 0.1949, 0.25, 0.895]], "relaxed_in": "r²SCAN", "before_relaxation": {"source": "a calculated one from the Materials Project", "space_group": "Pnma", "cell": {"a": 5.42, "b": 4.072, "c": 7.813}, "sites": [["Pd", "4c", 0.0426, 0.25, 0.2118], ["Pd", "4c", 0.1658, 0.25, 0.5661], ["Al", "4c", 0.1946, 0.25, 0.8949]]}}, "notes_on_the_results": {"notes": ["Learned potentials relaxed some other structures of this formula and put them higher, and DFT didn't calculate them, so one may still be lower. The nearest is in space group Pmma, and is estimated to lie about 50 meV per atom higher.", "The relaxed crystal is itself among the listed phases, one from the Materials Project, and the Materials Project or the COD lists a sample in its space group.", "No lower state came from starting with parallel spins."]}, "run_times": {"relaxation_and_ground_state": ["r²SCAN single point, 5 runs (12 atoms): from 7 s (210 k-points, light settings) to 38 s (210 k-points, spin-polarised, light settings) on 4 vCPUs (AMD EPYC), summing to 97 s.", "r²SCAN relaxation (12 atoms, 240 k-points, 6 steps): 46 s on 16 vCPUs (AMD EPYC).", "r²SCAN single point with band energies (12 atoms, 280 k-points, bands at 240 k-points): 26 s on 16 vCPUs (AMD EPYC).", "Together these used 26 vCPU-minutes."]}}